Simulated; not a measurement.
{"formula": "Sc4Pd3Au2", "space_group": "C2/m", "property": "Mössbauer parameters", "of": {"nucleus": "197Au"}, "method": {"name": "r²SCAN", "program": "dft", "known_error": "Those of linear gold(I) were 11 to 38% too small, and those of square-planar gold(III) up to 1.9 mm/s off, most of all where the measured one is near zero."}, "notes": ["Spin–orbit coupling is left out, which can move the gradients at and beside Au. In our tests it moved some heavy elements' by next to nothing, and Bi's in Bi₂Se₃ by over half.", "The line was fitted to shifts from −1.47 to +2.45 mm/s, so one outside that range may be further off."], "values": {"sites": {"Au": {"isomer_shift_mm_per_s": null, "quadrupole_splitting_mm_per_s": -1.0, "Vzz_1e21_V_per_m2": -9.4, "asymmetry": 0.15, "Vzz_axis": "at 87° to its shortest bond (to Sc)"}}}, "structure": {"cell": {"a": 8.703, "b": 4.394, "c": 8.622, "beta": 99.49}, "sites": [["Sc", "4i", 0.042, 0, 0.3408], ["Sc", "4i", 0.3497, 0, 0.115], ["Pd", "2a", 0, 0, 0], ["Pd", "4i", 0.3443, 0, 0.4436], ["Au", "4i", 0.3043, 0, 0.782]], "relaxed_in": "r²SCAN", "starting_structure": "a calculated one from the Alexandria database"}, "ground_state": {"method": "r²SCAN", "program": "dft", "energy_above_hull_meV_per_atom": 80, "magnetic_order": "none"}, "notes_on_the_results": {"notes": ["The parameters are for atoms at rest. Velocities are for the γ ray of 77.3 keV. The splitting has the sign of eQVzz, for the ground level's tabulated quadrupole moment Q of +547 mb (Stone, IAEA, INDC(NDS)-0833, 2021).", "At Au the isomer shift comes out as +5.76 mm/s.", "By Löwdin's projections in the DFT code, Au's d orbitals hold 9.58 electrons, and dxy + dx²−y² − (dxz + dyz)/2 − dz² is −0.01, with z along the axis of Vzz. These counts move charge from anions to cations, so they compare only between sites with like neighbours, and to about 0.03 electron. A positive imbalance makes Vzz more positive, but uneven p orbitals, which aren't counted, often outweigh it.", "The isomer shift is against a source in Pt, from the density at the nucleus by a straight line that is fitted to the measured shifts of 12 sites. It misses those by nearly a fifth of their range, so the shift isn't given as a value."]}, "run_times": {"this_property": ["r²SCAN single point with electric field gradients (9 atoms, 2,400 k-points): 2.6 min on 16 vCPUs (Intel Xeon).", "r²SCAN single point with electric field gradients on a coarser k-mesh as a check (9 atoms, 1,152 k-points): 65 s on 4 vCPUs (Intel Xeon).", "r²SCAN single point (9 atoms, 576 k-points): 14 s on 16 vCPUs (AMD EPYC).", "Together these used 49 vCPU-minutes."]}}